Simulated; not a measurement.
{"formula": "Cd3Te2Se", "space_group": "Cc", "property": "point defect", "of": {"defect": "Cd vacancy", "site": ["Cd", "4a", 0.0236, 0.4164, 0.0196]}, "method": {"name": "HSE06 supercell at one k-point, with the atoms held where r²SCAN+rVV10 left them after a search in PBEsol, and corrected for its size", "program": "VASP 6.6.1, with our DFT code for the band gap and the permittivities, and pydefect 0.10.1 for the correction", "known_error": "This sort of defect wasn't checked systematically, but donors' levels deeper than 0.1 eV were 0.3 eV from measured ones on average, and anion vacancies' 0.5 eV; it binds localised holes less deeply than our study in r²SCAN, by up to 2 eV in the widest gaps."}, "notes": ["At a charge of 0 or above, the vacancy's holes can bond the anions around it in many ways. So further starting structures brought those anions together, or moved one towards the empty site. The most promising new structures, if any, were also relaxed in r²SCAN+rVV10, and count where it finds them clearly lower. A still lower one isn't ruled out.", "The remaining notes are on the crystal's structure and ground state.", "Without spin–orbit coupling, a narrow gap in r²SCAN+rVV10 of a compound of Sb, Te, Hg or Tl can be too wide as well as too narrow.", "With spin–orbit coupling a gap in r²SCAN+rVV10 is usually too narrow, so it needn't be nearer the real one than the gap without."], "caution": "Some of these results are doubtful; see the notes after them.", "values": {"host_band_gap_eV": 1.47, "stable_charges": [2, 0, -1, -2], "further_charges_may_be_stable": true, "transition_levels": [{"charges": "+2/0", "above_valence_band_eV": 0.31, "below_conduction_band_eV": 1.16}, {"charges": "0/-1", "above_valence_band_eV": 0.57, "below_conduction_band_eV": 0.9}, {"charges": "-1/-2", "above_valence_band_eV": 0.66, "below_conduction_band_eV": 0.8}]}, "structure": {"cell": {"a": 7.808, "b": 13.531, "c": 7.801, "beta": 109.37}, "sites": [["Cd", "4a", 0, 0.0756, 0], ["Cd", "4a", 0.0038, 0.2404, 0.5182], ["Cd", "4a", 0.0236, 0.4164, 0.0196], ["Te", "4a", 0.3831, 0.0846, 0.1373], ["Te", "4a", 0.3844, 0.2533, 0.6368], ["Se", "4a", 0.3839, 0.42, 0.138]], "relaxed_in": "r²SCAN+rVV10", "starting_structure": "a calculated one from the Alexandria database"}, "ground_state": {"method": "r²SCAN+rVV10", "program": "our DFT code", "energy_above_hull_meV_per_atom": 7, "magnetic_order": "none"}, "notes_on_the_results": {"notes": ["Charges from +4 to −2 were calculated, in a supercell of 48 atoms whose images lie 11.9 Å apart. There, at one mean-value k-point, away from Γ, VASP relaxed 38 defect structures with PBEsol, and then, with r²SCAN+rVV10, the best at each charge that the defect held. A relaxation stops, often at its first step in the second functional, once it is predicted to gain under 4 meV more in the first or 8 meV in the second, and that gain is counted. One that runs out of steps may have up to 50 meV left. The size correction (after Kumagai and Oba) uses a static permittivity of 10.4. Of three sites it is on the one that is lowest at a charge of −2, by 0.03 and 0.03 eV in PBEsol. Its other charges were started only there, and on another site its levels may differ.", "VASP then ran HSE06 on six of the defect's structures and on the perfect cell, with the atoms held. Those are the states that were stable in r²SCAN or might become so, and the hybrid hasn't tested any other charge. The valence-band top is the perfect cell's highest level, moved by r²SCAN's step from its k-point to the true top, and the gap of 1.5 eV is HSE06's by our DFT code. These values leave out spin–orbit coupling, which narrows the ground state's gap by 0.21 eV.", "A hybrid can put a charge's structures and spins in another order than r²SCAN+rVV10 does, and tends to favour bonds between anions. So any other one that r²SCAN+rVV10 had relaxed was to be repeated too, if by r²SCAN+rVV10's differences of energy it would come within 0.2 eV of being stable in HSE06, within 0.5 eV at a charge that HSE06 hadn't yet run, or within 0.8 eV where it has more such bonds than r²SCAN+rVV10's choice. That added one run, at a charge of +2. For the charge of +2, a state with one more such bond lies 0.05 eV below the first one that HSE06 ran, and takes its place. r²SCAN+rVV10 had put it about as low as its own choice. One further state at a charge of +3 was left out, since r²SCAN+rVV10 holds its carriers only loosely. It may be stable all the same.", "As the Fermi level rises through the gap, the defect's charge goes from +2 to 0, then −1, then −2. (+2/0) lies 0.31 eV above the valence-band top and 1.16 eV below the conduction-band bottom. It takes more than one electron at once (negative U), and there the charge +1 lies 0.83 eV higher. (0/−1) lies 0.57 eV above the valence-band top and 0.90 eV below the conduction-band bottom. (−1/−2) lies 0.66 eV above the valence-band top and 0.80 eV below the conduction-band bottom.", "Counting from the valence-band top, the study from r²SCAN+rVV10's energies, in the same gap, has (+2/0) at 0.13 eV; (0/−1) unsettled at 0.15 eV; (−1/−2) at 0.83 eV. That study's energy at a charge of −1 isn't plain r²SCAN's, whose self-interaction tends to spread a carrier. The trapped hole's energy is taken from its orbital, as calculated in the same structure without that carrier.", "At a charge of −2, its nearest Se (at first 2.65 Å away) moves about 0.2 Å inwards, and its 3 nearest Te (at first 2.81 Å away) move about 0.35 Å inwards. At a charge of −1, with one unpaired electron and 51% of the atoms' spin on one Te, its nearest Se (at first 2.65 Å away) moves about 0.25 Å inwards, and its 3 nearest Te (at first 2.81 Å away) move by up to 0.4 Å inwards. At a charge of 0, one Te atom nearby moves 1.0 Å towards the site, and then has 1 Te at 2.85 Å and 2 Cd at 2.87 to 2.91 Å, while one other Te atom moves 0.7 Å towards the site. At a charge of +2, one Te atom nearby moves 3.4 Å, into the empty site, and then has 1 Se at 2.83 Å and 2 Te at 2.90 Å.", "At a charge of −1 a carrier has a wide orbital, which in so small a cell gains up to 0.08 eV too much by exchange with itself, so it may be bound that much less. With self-interaction taken out, the study in r²SCAN traps a hole 0.83 eV from the valence-band top, at a charge of −1. Methods can differ by half an eV or more on such a carrier, even on one structure.", "At a charge of +2 it has in effect become Te on Cd's site beside a vacancy of Te. No barrier to that change was calculated, so a plain vacancy may persist, with other levels. Only the nearest neighbours are listed, so longer bonds may be left out.", "The charge −1 is stable by only 0.05 eV, which is within this method's error, so it may not be stable at all."]}, "run_times": {"this_property": ["Our DFT code, r²SCAN single point, 2 runs (12 atoms): 49 s (3×3×3 k-mesh) and 52 s (108 k-points) on 4 vCPUs.", "Our DFT code, r²SCAN single point with band energies, 2 runs (12 atoms, 3×3×3 k-mesh): 15 s (bands at 5 k-points) and 65 s (bands at 80 k-points) on 4 vCPUs.", "Our DFT code, HSE06 single point (12 atoms, 36 k-points): 3.1 min on 16 vCPUs (AMD EPYC).", "Our DFT code, r²SCAN single point with band energies (12 atoms, 60 k-points, bands at 4 k-points): 60 s on 4 vCPUs (Intel Xeon Platinum 8259CL).", "Our DFT code, r²SCAN DFPT Γ-point phonons, permittivity and Born charges with their ground state (12 atoms, 4×4×4 k-mesh, 6×6×6 k-mesh for the density and further k-points of its own for the field's response): 17 s on one H100 GPU.", "pydefect, finite-size charge corrections, 42 runs: 2 to 3 s each on 4 vCPUs, summing to 88 s.", "Its runs, timed or not, include those on the perfect crystal, and the semilocal search for the defect's structures."]}}